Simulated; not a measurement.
{"formula": "La2Ag2O2TeSe", "space_group": "P4mm", "property": "band gap", "method": {"name": "HSE06, without phonons or spin–orbit coupling, but for the values that name the coupling", "program": "dft", "known_error": "In our tests on 80 compounds of Cu or Ag, HSE06 missed the measured gap by 0.35 eV on average, and was usually too narrow."}, "notes": ["The change that spin–orbit coupling makes to the gap is from HSE06 made self-consistent with it."], "values": {"band_gap_eV": 2.05, "gap_type": "direct", "valence_top_at": "Γ", "conduction_bottom_at": "Γ", "least_direct_gap_eV": 2.05, "band_gap_with_spin_orbit_eV": 1.83, "least_direct_gap_with_spin_orbit_eV": 1.83}, "structure": {"cell": {"a": 4.183, "c": 9.701}, "sites": [["Ag", "2c", 0.5, 0, 0], ["La", "1a", 0, 0, 0.3555], ["La", "1b", 0.5, 0.5, 0.5995], ["O", "2c", 0.5, 0, 0.4788], ["Te", "1a", 0, 0, 0.7943], ["Se", "1b", 0.5, 0.5, 0.1888]], "relaxed_in": "r²SCAN", "starting_structure": "a calculated one from the Open Quantum Materials Database"}, "ground_state": {"method": "r²SCAN", "program": "dft", "energy_above_hull_meV_per_atom": 3, "band_gap_eV": 1.64, "band_gap_with_spin_orbit_eV": 1.45, "magnetic_order": "none"}, "run_times": {"this_property": ["HSE06 single point with band energies (8 atoms, 64 k-points, bands at 1 k-point): 28 s on 16 vCPUs (AMD EPYC).", "HSE06 single point (8 atoms, 32 k-points): 11 s on 16 vCPUs (AMD EPYC).", "HSE06+SOC single point (8 atoms, 32 k-points): 76 s on 16 vCPUs (AMD EPYC).", "Together these used 31 vCPU-minutes."]}}